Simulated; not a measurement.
{"formula": "Sr2Pd4In3Ga", "space_group": "P-4m2", "property": "optical response and colour of a metal", "method": {"name": "r²SCAN", "program": "dft", "known_error": "In our tests on 21 metals, its reflectance near 633 nm missed the measured one by 4 percentage points in the median, but by 19 to 28 in copper, TiN and AuAl₂, and in an earlier test by 38 in VN."}, "notes": ["The spectrum is that of independent particles, without local fields or spin–orbit coupling. The free electrons' damping isn't calculated, but taken as 0.1 eV. The transitions between bands are smeared by 0.1 eV, and their lifetimes, which would smooth peaks and dips, are left out.", "A reflectance is a flat surface's at normal incidence, and the colour is that of its mirror reflection in daylight. They and ε are means over polarisations. The film is free-standing and has that mean ε, and the sunlight is AM1.5G. The sphere is far smaller than the wavelength, and a value for a range is a mean over photon energy.", "The lowest plasmon is taken as the first energy at which ε₁ rises through zero with an ε₂ under 2, or under 5 if that zero is sharp. The strongest peak of energy loss can lie far higher. Over 8 eV ε₁ often grazes zero, so the plasmon can be many eV wide, and another zero could have counted. Its energy hasn't been tested against measurement."], "structure": {"cell": {"a": 4.726, "c": 10.173}, "sites": [["Sr", "2g", 0, 0.5, 0.2432], ["Pd", "1a", 0, 0, 0], ["Pd", "1b", 0.5, 0.5, 0], ["Pd", "2g", 0, 0.5, 0.6146], ["In", "1c", 0.5, 0.5, 0.5], ["In", "2g", 0, 0.5, 0.8756], ["Ga", "1d", 0, 0, 0.5]], "relaxed_in": "r²SCAN", "starting_structure": "a calculated one from the Alexandria database"}, "values": {"unscreened_plasma_energy_of_free_electrons_eV": 4.72, "least_unscreened_plasma_energy_over_polarisations_eV": 3.27, "polarisation_of_plasmon_and_onset": "across c", "lowest_plasmon_eV": 10.58, "interband_onset_eV": null, "reflectance_percent": {"450 nm": 51, "550 nm": 70, "633 nm": 74, "650 nm": 75}, "permittivity_at_633_nm": {"ε1": -13, "ε2": 9.1}, "interband_ε2": {"0.5 eV": 94, "0.75 eV": 60, "1 eV": 35, "1.25 eV": 24, "1.5 eV": 18, "2 eV": 8.5, "3 eV": 5.1, "5 eV": 4.6}, "plasmonic_quality_−ε1/ε2_at_633_nm": 1.4, "colour_CIELAB": {"L*": 87, "a*": -3, "b*": 15, "C*": 15}, "sunlight_absorbed_by_an_opaque_piece_percent": 29, "daylight_through_a_10_nm_film_percent": 43, "width_of_hyperbolic_range_eV": 0.0, "absorption_of_a_small_sphere_in_water_um2_per_um3": {"400 to 700 nm": 36, "700 to 1350 nm": 3.9}, "mean_interband_ε2_from_800_to_2500_nm": 42}, "ground_state": {"method": "r²SCAN", "program": "dft", "energy_above_hull_meV_per_atom": 63, "magnetic_order": "none"}, "notes_on_the_results": {"notes": ["The free electrons' plasma energy is 4.72 eV (5.3 across c and 3.3 along c). The plasmon is given for light polarised across c, where the crystal conducts best. That polarisation's ε₁ first rises through zero at 4.46 eV, but with an ε₂ of 4.3 that is too damped to count as a plasmon. With such a loss a zero counts only if its width is under a fifth of its energy, and this one's width is more than that energy. The lowest zero that is sharp, or has little loss, is the plasmon at 10.58 eV.", "For light polarised across c, the ε₂ of the transitions between bands is already over 1 at 0.3 eV, the lowest energy that is looked at, so no onset is given. A clear window, in which it stays under 1 just above the plasmon, is looked for only where the plasmon lies under 5 eV.", "At 633 nm, depending on the polarisation, it reflects 75% across c and 73% along c, a contrast of 2 points.", "The absorption of a small sphere of it in water has no strong, clear peak between 0.5 and 5 eV, but rises to 80 μm² per μm³ by 5 eV. The sphere's plasmon needs ε₁ near −3.5 and a small ε₂.", "From 6.85 eV to 7.63 eV, ε₁ is negative for one polarisation and positive for another, and that is the widest of several such stretches. But to count as hyperbolic it has to be larger in size than ε₂ in both, and no such range is 0.05 eV wide. Within that stretch it comes nearest at 7.04 eV, where ε is −0.23 + 3.2i across c and 0.23 + 2.9i along c."]}, "run_times": {"this_property": ["r²SCAN single point with independent-particle optics (10 atoms, 294 k-points, 147-point k-mesh for the optics, 170 bands, k·p interpolation between the k-points): 2.9 min on 4 vCPUs (AMD EPYC)."]}}